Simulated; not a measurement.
{"formula": "LaCrTeO6", "space_group": "P-31c", "property": "vacancy", "of": {"defect": "Te vacancy", "charge": 0}, "method": {"name": "r²SCAN+U (U = 1 eV on Cr) supercell, relaxed in a fixed cell", "program": "dft", "known_error": ""}, "notes": ["It is in an antiferromagnetic supercell of 72 atoms that repeats every 10.3 Å.", "No start put an electron or a hole on a chosen atom, so a lower state in which one is trapped may have been missed.", "In the compound the chemical potential of Te is at most its element's, and wherever it is lower, the vacancy costs less by as much.", "Only the neutral defect was calculated, though in a crystal with a gap a charged one may cost less.", "The values leave out spin–orbit coupling.", "The remaining notes are on the crystal's structure and ground state.", "In our tests on oxides, the gap in r²SCAN with a U missed measured ones by 0.5 eV on average, and was about as often too wide as too narrow.", "r²SCAN+U can choose the wrong magnetic order, or give one to a crystal that really has none."], "values": {"formation_energy_with_its_atom_put_in_its_element_eV": 7.2, "the_same_with_no_atom_moved_eV": 12.77, "element_as": "trigonal Te (space group P3_121)", "change_of_net_moment_muB": 2.0}, "structure": {"cell": {"a": 5.173, "c": 10.422}, "sites": [["La", "2b", 0, 0, 0], ["Cr", "2c", "1/3", "2/3", 0.25], ["Te", "2d", "2/3", "1/3", 0.25], ["O", "12i", 0.0089, 0.3757, 0.6462]], "relaxed_in": "r²SCAN+U (U = 1 eV on Cr)", "starting_structure": "a calculated one from the Materials Project"}, "ground_state": {"method": "r²SCAN+U", "program": "dft", "energy_above_hull_meV_per_atom": 0, "magnetic_order": "antiferromagnetic"}, "notes_on_the_results": {"notes": ["Relaxing moves the nearest atoms: 6 O by 0.32 Å outwards.", "The crystal's gap in r²SCAN+U is 3.22 eV, and the vacancy leaves 3.0 empty states in it, about 1.2 eV above the valence band, and 6.0 empty states in it, about 1.9 eV above the valence band, and 3.0 empty states in it, about 2.4 eV above the valence band, and 3.0 empty states in it, about 2.8 eV above the valence band.", "A learned potential (PET-OMat) gave DFT its first guess, and found no other low minimum by pushing the atoms around this vacancy. Seven further starting structures for DFT had a new bond or two between the vacancy's anions, or one anion moved into the empty site. Those gave no clearly lower form. Also relaxed: the same site from the undistorted crystal, 0.34 eV higher (its largest move is O's 0.31 Å); the same site from a starting structure with bonded anions, 1.40 eV higher (its largest move is O's 0.73 Å, its shortest new contact is O–O at 1.47 Å and its highest filled level lies about 0.6 eV above the valence band); the same site from a starting structure with an anion in the empty site, 1.48 eV higher (its largest move is O's 1.14 Å, its shortest new contact is O–O at 1.46 Å and its highest filled level lies about 0.6 eV above the valence band); the same site from a starting structure with bonded anions, 1.75 eV higher; the same site from a starting structure with bonded anions, 1.82 eV higher; the same site from a starting structure with bonded anions, 3.45 eV higher; the same site from a starting structure with bonded anions, 3.52 eV higher."]}, "run_times": {"this_property": ["The learned potential PET-OMat, relaxations of a supercell with a vacancy (71 atoms, 1 defect position): 92 s on 16 vCPUs (AMD EPYC).", "r²SCAN+U relaxation in a fixed cell, 10 runs (2×2×2 k-mesh, spin-polarised): from 45 s (72 atoms, 5 steps) to 6.0 min (71 atoms, 31 steps) on 16 vCPUs (AMD EPYC), summing to 31 min.", "r²SCAN+U single point, 4 runs (spin-polarised): from 14 s (36 atoms, 16 k-points) to 82 s (71 atoms, 3×3×3 k-mesh) on 16 vCPUs (AMD EPYC), summing to 2.8 min.", "Together these used 9.4 vCPU-hours.", "Its runs, timed or not, include those on the perfect crystal, but not any shared ones behind its element's energy."]}}